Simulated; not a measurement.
{"formula": "Nb5Rh", "space_group": "Cmmm", "property": "orbital make-up of the electronic states", "method": {"name": "r²SCAN, with Löwdin's projections of the states", "program": "our DFT code", "known_error": "In our tests on 61 crystals, our DFT code and VASP agreed within 0.05 eV on a centre and 1 point on a share nine times in ten, but another choice of orbitals often changes a share by 10 to 60% of itself, and typically moves a centre by 0.1 eV, or by 0.3 for an early metal's d and 0.7 for a metal's p."}, "notes": ["Our DFT code projects the states on free atoms' orbitals, made orthogonal by Löwdin's method, and our own script averages over energy, so counts and shares are approximate.", "A shell's centre is the mean energy of the middle 80% of its filled states, over all its element's atoms, and its marks are the means around their 10% and 90% points. Its count includes its share of the bonds, so a formally empty shell has one too.", "Energies are from the Fermi level, and states are counted down to −12 eV, or −17 for Nb 4d. A shell may have gaps between its marks, so its centre is a mean and needn't be a level. Weight in a distant band can pull a mark far out, and the centre too.", "Densities of states are of both spins, and are converged to about 5%, except beside narrow peaks and in dips. Those at the Fermi level are averaged over about 0.1 eV, so beside a steep edge they take in its tail.", "The rest of the states lies in shells that aren't named, such as most elements' outer s, or in no orbital, as between the atoms. Most metals' empty p shells aren't projected on, so their neighbours' counts and shares take in part of that weight."], "structure": {"cell": {"a": 4.622, "b": 13.671, "c": 3.264}, "sites": [["Nb", "2a", 0, 0, 0], ["Nb", "4i", 0, 0.3356, 0], ["Nb", "4j", 0, 0.1641, 0.5], ["Rh", "2c", 0.5, 0, 0.5]], "relaxed_in": "r²SCAN", "starting_structure": "a calculated one from the Alexandria database"}, "values": {"filled_shells": {"Nb 4d": {"electrons_per_atom": 4.2, "centre_eV": -2.0, "lower_mark_eV": -4.0, "upper_mark_eV": -0.5}, "Rh 4d": {"electrons_per_atom": 8.2, "centre_eV": -3.31, "lower_mark_eV": -4.3, "upper_mark_eV": -1.4}}, "states_at_the_fermi_level_per_eV_per_atom": 0.78, "mean_states_per_eV_per_atom_in_ranges_from_the_fermi_level": {"−1.5 to 0 eV": 1.13, "−0.3 to 0 eV": 0.79, "0 to 0.3 eV": 0.75, "0 to 1.5 eV": 0.84}, "shares_at_the_fermi_level_percent": {"Nb 4d": 76, "Rh 4d": 11, "the rest": 14}, "states_at_the_fermi_level_per_eV_per_atom_of_its_element": {"Nb 4d": 0.71, "Rh 4d": 0.5}}, "ground_state": {"method": "r²SCAN", "program": "our DFT code", "energy_above_hull_meV_per_atom": 25, "magnetic_order": "none"}, "notes_on_the_results": {"notes": ["Within 1.5 eV of the Fermi level the density of states, per eV and atom and averaged over about 0.1 eV, is highest (1.39) at +0.75 eV. Within 1.5 eV of the Fermi level it is lowest (0.64) at +0.35 eV."]}, "run_times": {"this_property": ["Our DFT code, r²SCAN single point with density of states (6 atoms, 704 k-points, 4,500-point k-mesh for the density of states): 14 s on 16 vCPUs (AMD EPYC)."]}}